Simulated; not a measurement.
{"formula": "V2O3", "space_group": "R-3c", "property": "the elastic constants, and the bulk, shear and Young's moduli", "method": {"name": "small strains, starting from the crystal as relaxed in LAK", "program": "VASP 6.6.1", "run_in": "LAK", "as_run": ["VASP strained the relaxed crystal, in LAK."], "in_general": "The cell is strained slightly along each independent direction, its atoms are relaxed, and the elastic constants are read from the stresses, in the ground state's own method and magnetic order. The moduli are Hill's means for a dense polycrystal at 0 K. They say how a perfect crystal gives at first, and nothing of when it yields or breaks. Our DFT code, VASP or ABINIT gives the forces and stresses, and our own scripts fit the constants to them. Outside our DFT code they also relax the atoms, and they correct VASP's stress for its cutoff."}, "notes": ["VASP strained the relaxed crystal, in LAK."], "values": {"bulk_modulus_in_GPa": 210, "shear_modulus_in_GPa": 101, "Young's_modulus_in_GPa": 261}, "structure": {"cell": {"a": 5.061, "c": 14.007}, "sites": [["V", "12c", 0, 0, 0.1511], ["O", "18e", 0.3074, 0, 0.25]], "relaxed_in": "LAK", "starting_structure": "a measured one from the Crystallography Open Database"}, "notes_on_the_results": {"notes": ["Elastic constants in GPa (atoms relaxed under strains of about 1%, x along a and y in the plane of a and b, averaged over magnetic domains): C₁₁ = 335, C₁₂ = 137, C₁₃ = 151, C₃₃ = 339, C₄₄ = 109, C₁₄ = −8.3.", "A polycrystal, by Hill's mean: bulk modulus 210 GPa, shear modulus 101 GPa, Young's modulus 261 GPa, Poisson's ratio 0.29."]}, "run_times": {"this_calculation": ["The learned potential PET-OMat, finite-difference Hessian to precondition DFT's relaxation, 9 runs (20 atoms): 11 to 13 s each on 4 vCPUs (AMD EPYC), summing to 1.9 min.", "VASP, LAK relaxation in a fixed cell for the elastic constants, 9 runs (20 atoms, 700 k-points, spin-polarised): from 64 min (2 steps) to 6.1 h (4 steps) on 32 vCPUs, summing to 27 h.", "Together these used 856 vCPU-hours."]}}